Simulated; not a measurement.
{"formula": "CaNiAl3", "space_group": "I4mm", "property": "plasma frequency and Fermi velocity", "method": {"name": "r²SCAN", "program": "The DFT code and BoltzTraP2 26.3.1", "known_error": "In our tests on 28 metals, its plasma frequencies missed the measured ones by 13% in the median and were mostly too high, most of all in the magnets Fe and FeSn, at 1.7 and 2.6 times the measured."}, "notes": ["BoltzTraP2 interpolated the bands from 525 irreducible k-points. The sums over the Fermi surface are at 300 K, without spin–orbit coupling. The plasma frequency is Drude's, unscreened. All electrons are taken to have one mean free path λ, which isn't calculated. Correlations that make electrons heavier are left out."], "structure": {"cell": {"a": 4.164, "c": 10.623}, "sites": [["Ca", "2a", 0, 0, 0], ["Ni", "2a", 0, 0, 0.3747], ["Al", "2a", 0, 0, 0.5964], ["Al", "4b", 0, 0.5, 0.2618]], "relaxed_in": "r²SCAN", "starting_structure": "a calculated one from the Alexandria database"}, "values": {"plasma_frequency_eV": 5.83, "rms_fermi_velocity_1e5_m_per_s": 7.2, "resistivity_times_mean_free_path_1e-16_ohm_m2": 10.7, "lowest_plasma_frequency_eV": 5.81, "highest_plasma_frequency_eV": 5.87, "resistivity_times_mean_free_path_along_best_axis_1e-16_ohm_m2": 10.4, "resistivity_times_mean_free_path_along_worst_axis_1e-16_ohm_m2": 11.5}, "ground_state": {"method": "r²SCAN", "program": "dft", "energy_above_hull_meV_per_atom": 106, "magnetic_order": "none"}, "notes_on_the_results": {"notes": ["The plasma frequency is 5.81 eV in the ab plane and 5.87 along c, with a root mean square of 5.83. On their own k-mesh, these sums have 0.46 states per eV and atom at the Fermi level.", "The resistivity times λ is 10.4 × 10⁻¹⁶ Ω m² in the ab plane and 11.5 along c, with a harmonic mean of 10.7.", "The remaining notes are on the crystal's structure and ground state.", "Another structure of this formula, one from Alexandria in space group Pnma, lies 89 meV per atom below the crystal."]}, "run_times": {"this_property": ["r²SCAN single point with band energies, 4 runs (5 atoms, 512 k-points): from 14 s (bands at 210 k-points) to 27 s (bands at 320 k-points) on 4 vCPUs (Intel Xeon), summing to 84 s.", "r²SCAN single point with band energies (5 atoms, 512 k-points, bands at 525 k-points): 8 s on 16 vCPUs (Intel Xeon).", "BoltzTraP2, band interpolation and Boltzmann transport, 3 runs (5 atoms, 4 bands): from 8 s (89 irreducible k-points) to 17 s (210 irreducible k-points) on 4 vCPUs (AMD EPYC), summing to 39 s.", "Together these used 10 vCPU-minutes."]}}